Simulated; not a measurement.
{"film": "amorphous In–Ga oxide (In:Ga = 3:1)", "defect": "an oxygen vacancy", "method": "Plane-wave PAW DFT in VASP 6.6.1, with the potentials In_d, Ga_d_GW, Zn, O and H, at 450 eV, in a periodic amorphous cell of about 72 metal atoms, made self-consistent at the one k-point (¼, ¼, ¼). Each run begins with a rough one in PBEsol, which in a charged cell gives a BRMIX warning, as it starts from neutral atoms. Every run is a single point at a structure that r²SCAN relaxed in our DFT code, in a cell that a learned potential had quenched. A defect's structure is a minimum from a search about one site. It needn't be the lowest there, nor its charge the stable one. The cell has one defect for about 100 O, and a uniform background cancels any charge. Its O are matched to the perfect film's by the least movement, which also names any vacant site, and a distance from the defect is from the nearest of that site and its H. The O K edge is the absorption of X-rays by one O's 1s electron, in the dipole approximation, as the mean of three polarisations. The cell is made self-consistent, without spin, with a whole 1s electron or half of one taken from that O and from the cell, in the meta-GGA r²SCAN or LAK. With that density held, the empty levels are found at four special k-points. A line's energy is its level, plus the cost in total energy of the whole hole in the same functional, plus one constant for each method, which puts crystalline ZnO's highest peak at 537.6 eV, the median of seven published spectra, which span 1.1 eV. Lines are Gaussians, 1 eV wide at half height, and there are no vibrations or excitations of a second electron. Everything is for 528 to 548 eV. The edge is where the cross-section first reaches 0.25 Mb, the mean energy is weighted by it, and a peak is a maximum that stands out by 3% of the highest. An initial-state shift is the depth of r²SCAN's 1s level with no hole, less the mean in the perfect cell. For that, the levels of the half of the atoms that lie furthest from the defect are aligned with the perfect cell's. The O is the hydroxyl's, or at a vacancy the one within 4 Å whose level the vacancy changes most, up or down. It's compared with the O at the same site of the perfect film. A film's spectrum would be the mean over all its O. The initial-state shifts aren't corrected for the charged defect's periodic images or background. In, Ga and Zn count as bonded to O within 2.65, 2.35 and 2.5 Å, and to H within 2.45, 2.2 and 2.25, and H to O within 1.3.", "film's_making": "The film is modelled by 8 cubic, periodic and stoichiometric cells of 180 atoms, with no surface and no hydrogen of their own. A learned potential cooled each from a melt, at 10 K/ps from 1,900 to 700 K, at no pressure. r²SCAN relaxed the cells to zero pressure, though a cube keeps a shear stress of about 1 GPa, and aged them: it put a vacancy (neutral, and +2) or a proton at each O, or a hydride beside each metal atom, relaxed, undid that and relaxed again, and kept any form that was over 0.04 eV lower with no O–O or metal–metal bond. A wider search can still find lower ones. A sputtered or ALD film isn't made so, and its structure may differ.", "known_errors": "At three sites in r²SCAN with a whole hole, a 3×3×3 mesh in place of the four k-points changed the cross-section by 1% on average, and moved the edge and peaks by at most 0.1 eV, though a faint peak can come or go. No larger cell was tried, and no second code has repeated a spectrum.", "lab_check": "Six measured peaks of crystalline β-Ga₂O₃, In₂O₃ and Mg(OH)₂ were compared with our nearest ones. On the scale that we had fixed beforehand, from the highest peaks of ZnO and MgO, r²SCAN's with a whole hole were 1.0 eV off on average, or 30% of the peaks' spacing, which misses our bar of 15%. That matched different peaks of MgO, so after seeing the spectra we set the scale here on ZnO alone. On it the miss is 0.5 eV (15%) with a whole hole in either functional, which is no fresh test. Half a hole does as well on the oxides, but gives no separate first peak in the hydroxide. The heights weren't checked, and we found no measured spectrum of a film like these or of a defect.", "series": "O K edges: oxygen vacancies in amorphous In–Ga oxide (In:Ga = 3:1)", "cell": {"name": "cell 1, site 87", "atoms_with_no_defect": "In54 Ga18 O108", "side_Å": 13.27, "film's_density_g/cm³": 6.51}, "charge": "+2", "metals_about_the_vacant_site_in_the_perfect_film": "In3", "atoms_within_4_Å_of_the_defect_or_described_below,_by_their_numbers_in_this_cell,_xyz_in_Å": "the vacant site: 0.00 0.00 0.00; O 175: -0.42 -0.05 -1.53; In 25: -2.06 0.79 -0.49; In 46: 0.41 1.48 1.85; In 38: 0.15 -2.16 -1.19; In 8: 1.45 0.64 -2.28; O 88: -1.59 1.85 1.33; O 167: -1.44 -2.50 0.20; O 123: 2.43 1.09 1.16; O 72: 2.06 -1.34 -1.63; O 84: 0.90 -2.54 1.73; O 91: 0.86 3.14 0.49; O 153: -1.81 2.63 -1.35; O 90: -3.41 -0.25 0.76; O 159: 1.01 0.21 3.41; Ga 58: -2.67 -1.88 1.64; O 166: 3.23 1.44 -1.32; O 83: -3.38 -0.05 -1.94; Ga 61: 2.82 2.69 0.22; O 162: -2.38 -0.65 3.05; In 35: -1.85 -0.59 -3.43; O 139: -0.60 -2.32 -3.15; O 95: 0.82 2.70 -2.81", "about_this_form": ["The perfect film here is a lower form of the cell, to which the search for this defect led."], "O": "atom 175", "is": "the most changed O within 4 Å", "neighbours_(and_how_many_O_each_metal_has)": "In at 2.12 Å (5 O), In at 2.13 Å (5 O), In at 2.21 Å (5 O), In at 2.44 Å (6 O)", "from_the_defect_Å": 1.59, "in_the_perfect_film": "In at 2.05 Å (5 O), In at 2.09 Å (6 O), In at 2.25 Å (6 O), In at 2.47 Å (6 O)", "moved_from_there_Å": 1.25, "initial-state_shift_in_r²SCAN_eV": 0.65, "of_which_the_change_from_the_perfect_film_eV": 1.06, "absorption_in_the_perfect_film": {"cross-section_in_Mb_at_every_0.5_eV_from_528_eV": {"r²SCAN, whole hole": "0.00 0.00 0.00 0.00 0.02 0.05 0.13 0.26 0.47 0.72 0.86 0.85 0.75 0.62 0.56 0.55 0.52 0.60 0.74 0.79 0.70 0.65 0.68 0.70 0.68 0.69 0.68 0.60 0.48 0.35 0.31 0.31 0.29 0.27 0.26 0.26 0.26 0.28 0.32 0.36 0.37", "r²SCAN, half a hole": "0.00 0.00 0.00 0.02 0.05 0.11 0.19 0.31 0.49 0.71 0.91 0.90 0.79 0.69 0.64 0.59 0.60 0.71 0.82 0.85 0.81 0.79 0.81 0.83 0.85 0.89 0.89 0.79 0.59 0.46 0.41 0.38 0.36 0.33 0.31 0.30 0.31 0.34 0.37 0.39 0.40", "LAK, whole hole": "0.00 0.00 0.00 0.01 0.02 0.06 0.14 0.28 0.48 0.72 0.83 0.79 0.71 0.60 0.55 0.55 0.52 0.58 0.71 0.76 0.68 0.62 0.63 0.65 0.64 0.66 0.65 0.59 0.49 0.37 0.32 0.31 0.29 0.27 0.25 0.25 0.26 0.28 0.32 0.36 0.37"}, "peaks_in_eV_(and_Mb)": {"r²SCAN, whole hole": "533.2 (0.87), 537.4 (0.79), 539.4 (0.70)", "r²SCAN, half a hole": "533.2 (0.93), 537.4 (0.85), 540.8 (0.90)", "LAK, whole hole": "533.1 (0.83), 537.4 (0.77), 540.7 (0.66)"}, "edge_eV": {"r²SCAN, whole hole": 531.46, "r²SCAN, half a hole": 531.29, "LAK, whole hole": 531.42}, "mean_energy_eV": {"r²SCAN, whole hole": 538.38, "r²SCAN, half a hole": 538.53, "LAK, whole hole": 538.39}}, "absorption_with_the_defect": {"cross-section_in_Mb_at_every_0.5_eV_from_528_eV": {"r²SCAN, whole hole": "0.00 0.00 0.00 0.00 0.00 0.02 0.07 0.21 0.48 0.88 1.18 1.23 1.13 0.85 0.62 0.53 0.49 0.48 0.44 0.44 0.49 0.55 0.60 0.63 0.59 0.50 0.45 0.44 0.49 0.51 0.42 0.36 0.39 0.41 0.38 0.34 0.32 0.36 0.39 0.37 0.34", "r²SCAN, half a hole": "0.00 0.00 0.00 0.00 0.01 0.05 0.14 0.27 0.49 0.81 1.08 1.35 1.38 1.10 0.84 0.69 0.62 0.57 0.55 0.56 0.59 0.66 0.71 0.73 0.68 0.61 0.56 0.60 0.66 0.58 0.47 0.47 0.49 0.47 0.42 0.38 0.40 0.43 0.43 0.40 0.37", "LAK, whole hole": "0.00 0.00 0.00 0.00 0.01 0.03 0.09 0.25 0.54 0.90 1.14 1.16 1.08 0.84 0.61 0.51 0.47 0.44 0.41 0.41 0.45 0.51 0.57 0.60 0.57 0.50 0.45 0.43 0.47 0.50 0.42 0.36 0.39 0.41 0.39 0.34 0.33 0.37 0.39 0.36 0.33"}, "peaks_in_eV_(and_Mb)": {"r²SCAN, whole hole": "533.3 (1.24), 539.5 (0.63), 542.3 (0.52), 544.4 (0.41), 547.0 (0.39)", "r²SCAN, half a hole": "533.8 (1.42), 539.4 (0.73), 542.0 (0.66), 546.6 (0.44)", "LAK, whole hole": "533.3 (1.17), 539.5 (0.60), 542.4 (0.50), 544.4 (0.41), 547.0 (0.39)"}, "edge_eV": {"r²SCAN, whole hole": 531.59, "r²SCAN, half a hole": 531.44, "LAK, whole hole": 531.5}, "mean_energy_eV": {"r²SCAN, whole hole": 538.33, "r²SCAN, half a hole": 538.4, "LAK, whole hole": 538.32}}, "change_from_the_perfect_film_eV": {"edge": {"r²SCAN, whole hole": 0.14, "r²SCAN, half a hole": 0.15, "LAK, whole hole": 0.08}, "mean energy": {"r²SCAN, whole hole": -0.05, "r²SCAN, half a hole": -0.13, "LAK, whole hole": -0.07}}, "run_times": ["r²SCAN ground state, with core levels and field gradients, in VASP, 2 runs (179 to 180 atoms): 783 to 870 s each on 16 vCPUs (AMD EPYC).", "r²SCAN single point with a core hole, and its absorption at that density, in VASP, 2 runs (179 to 180 atoms): 2,077 to 2,342 s each on 16 vCPUs (AMD EPYC, Intel Xeon).", "r²SCAN single point with half a core hole, and its absorption at that density, in VASP, 2 runs (179 to 180 atoms): 2,527 to 2,565 s each on 16 vCPUs (AMD EPYC, Intel Xeon).", "LAK single point with a core hole, and its absorption at that density, in VASP, 2 runs (179 to 180 atoms): 2,429 to 2,896 s each on 16 vCPUs (Intel Xeon).", "LAK ground state, with core levels and field gradients, in VASP, 2 runs (179 to 180 atoms): 504 to 765 s each on 16 vCPUs (AMD EPYC, Intel Xeon)."]}